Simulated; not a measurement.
{"formula": "SrBeAs2", "space_group": "Fmm2", "property": "band gap", "method": {"name": "HSE06, without phonons or spin–orbit coupling", "program": "dft", "known_error": "In our tests HSE06 closed several narrow gaps, of up to 0.3 eV, and an optical one of 0.75 eV. A zero can also be false where the real crystal has a lower symmetry."}, "caution": "The crystal's structure or ground state is in some doubt; see the notes after the results.", "structure": {"cell": {"a": 5.602, "b": 21.793, "c": 5.518}, "sites": [["Sr", "8c", 0, 0.1139, 0], ["Be", "8b", 0.25, 0.25, 0.2497], ["As", "8c", 0, 0.19, 0.4997], ["As", "8d", 0.2203, 0, 0.2719]], "relaxed_in": "r²SCAN", "starting_structure": "a calculated one from the Alexandria database"}, "values": {"band_gap_eV": 0.0}, "ground_state": {"method": "r²SCAN", "program": "dft", "energy_above_hull_meV_per_atom": 5, "band_gap_eV": 0.0, "magnetic_order": "none"}, "notes_on_the_results": {"notes": ["The bands touch, cross or nearly do, so any gap is under 0.05 eV.", "The band edges aren't followed once the gap has closed, so how far the bands overlap or have crossed is unknown.", "The remaining notes are on the crystal's structure and ground state.", "The ground state's bands, in r²SCAN, touch or overlap only slightly, and that functional can close a real gap."]}, "run_times": {"this_property": ["HSE06 single point with band energies (8 atoms, 135 k-points, bands at 9 k-points): 34 s on 16 vCPUs (Intel Xeon)."]}}